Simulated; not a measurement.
{"formula": "NaCu2CoF6", "space_group": "P1", "property": "relaxed structure and formation energy", "method": {"name": "r²SCAN+U (U = 2.3 eV on Co)", "program": "dft", "known_error": "On oxides and halides with a U in our tests, it missed measured formation enthalpies by 0.03 eV per atom and volumes by 1% on average. Its competing phases and elements may have used any of our builds. Put on one zero, their energies agreed within 0.13 meV per atom in nine of ten, but about one magnetic run in fifty ended in another state."}, "notes": ["A learned potential took the relaxation's first steps, and DFT finished it. No distortion of lower symmetry was looked for, except any that an order of spins or orbitals brings, so the crystal may be unstable against one.", "The hull is built from a list of measured and predicted phases of these elements, in the same method. Most of those were relaxed by a learned potential and then loosely by DFT, which in a few left the potential's cell as it was.", "The energies of the metals with a U, and of O₂, F₂ and Cl₂, each have a shift that is fitted to measured formation enthalpies.", "In our tests on fluorides of Cr and Co, the method favoured the metal's higher valence by about 0.2 eV per metal atom, which bears on the energy above the hull.", "A label such as Cu1 counts that element's sites, in the structure's order.", "The formation energy is relative to bcc Na, fcc Cu, Co's fitted energy and F₂'s fitted energy.", "Our list of phases has no other structure of this formula, so none was compared.", "r²SCAN+U can choose the wrong magnetic order, or give one to a crystal that really has none."], "caution": "Some of these results are doubtful; see the notes after them.", "structure": {"cell": {"a": 5.343, "b": 5.332, "c": 5.642, "alpha": 64.6, "beta": 62.66, "gamma": 61.61}, "sites": [["Na", "1a", 0, 0, 0], ["Cu", "1a", 0.2894, 0.2967, 0.1285], ["Cu", "1a", 0.8056, 0.7971, 0.6107], ["Co", "1a", 0.4896, 0.4942, 0.5284], ["F", "1a", 0.1067, 0.4096, 0.8372], ["F", "1a", 0.1914, 0.8713, 0.3595], ["F", "1a", 0.4348, 0.7095, 0.7874], ["F", "1a", 0.558, 0.2396, 0.311], ["F", "1a", 0.6723, 0.0989, 0.8077], ["F", "1a", 0.8884, 0.5696, 0.3418]], "relaxed_in": "r²SCAN+U (U = 2.3 eV on Co)", "before_relaxation": {"source": "a calculated one from the Alexandria database", "space_group": "P1", "cell": {"a": 5.405, "b": 5.409, "c": 5.733, "alpha": 64.48, "beta": 62.78, "gamma": 61.69}, "sites": [["Na", "1a", 0, 0, 0], ["Cu", "1a", 0.2861, 0.2971, 0.1334], ["Cu", "1a", 0.8039, 0.7967, 0.6128], ["Co", "1a", 0.4863, 0.4926, 0.5349], ["F", "1a", 0.1048, 0.4097, 0.8424], ["F", "1a", 0.1936, 0.8706, 0.3629], ["F", "1a", 0.4353, 0.7009, 0.7952], ["F", "1a", 0.5514, 0.2413, 0.3182], ["F", "1a", 0.6735, 0.0996, 0.8064], ["F", "1a", 0.8819, 0.5717, 0.3448]]}}, "values": {"formation_energy_eV_per_atom": -2.066, "energy_above_hull_meV_per_atom": 85, "band_gap_eV": 0.0, "states_at_fermi_level_per_eV_per_atom": 0.27, "unenhanced_sommerfeld_coefficient_mJ_per_K2_per_mol_of_atoms": 0.63, "density_g_per_cm3": 4.43, "volume_Å3_per_atom": 12.1, "magnetic_order": "ferromagnetic", "kind_of_order_is_decided_in_this_method": false, "net_moment_μB_per_formula_unit": 4.0, "dimensions_of_bonding": 3, "is_polar": true, "nearest_neighbours_Å": {"Cu–F": 1.95, "Co–F": 2.01, "Na–F": 2.2}, "neighbours": {"Na": "6 F at 2.20 to 2.41 Å [NaF₆ octahedron, angles 72 to 107°]", "Cu1": "6 F at 1.97 to 2.40 Å [CuF₆ octahedron, uneven bonds, angles 76 to 100°]", "Cu2": "6 F at 1.95 to 2.42 Å [CuF₆ octahedron, uneven bonds, angles 80 to 102°]", "Co": "6 F at 2.01 to 2.12 Å [CoF₆ octahedron, angles 77 to 105°]", "F1, F5 and F6": "2 Cu at 2.01 to 2.23 Å, 1 Co at 2.05 to 2.12 Å and 1 Na at 2.21 to 2.41 Å", "F2, F3 and F4": "2 Cu (1 at 1.95 to 2.01 and 1 at 2.25 to 2.42 Å), 1 Co at 2.01 to 2.06 Å and 1 Na at 2.20 to 2.38 Å"}, "shortest_distances_of_other_pairs_Å": {"Cu–Co": 2.9, "Na–Cu": 2.95, "Na–Co": 3.77, "Cu–Cu": 3.8}, "lowest_mixture_of_other_formulas": [{"formula": "NaCuF3", "space_group": "P-1", "share_of_atoms": 0.5, "formation_energy_eV_per_atom": -2.33, "structure_is_from": "the Materials Project"}, {"formula": "CoF2", "space_group": "P4_2/mnm", "share_of_atoms": 0.3, "formation_energy_eV_per_atom": -2.363, "structure_is_from": "the Materials Project"}, {"formula": "CuF2", "space_group": "P2_1/c", "share_of_atoms": 0.15, "formation_energy_eV_per_atom": -1.847, "structure_is_from": "the Materials Project"}, {"formula": "Cu", "share_of_atoms": 0.05}], "energy_above_that_mixture_meV_per_atom": 85}, "notes_on_the_results": {"notes": ["The states at the Fermi level are averaged over about 0.1 eV. Its bands overlap so little that this average may be what gives it most of them, so they and the Sommerfeld coefficient are only rough.", "Through its 6 F, Na shares a face with 1 Cu, edges with 3 Cu, and corners with 3 Cu and 6 Co. Through its 6 F, Cu1 shares a face with 1 Co, edges with 3 Na, and corners with 6 Cu (Cu–F–Cu 130 to 141°) and 3 Co. Through its 6 F, Cu2 shares a face with 1 Na, edges with 3 Co, and corners with 3 Na and 6 Cu (Cu–F–Cu 130 to 141°). Through its 6 F, Co shares a face with 1 Cu, edges with 3 Cu, and corners with 6 Na and 3 Cu.", "The magnetic order is undecided, since the lowest states are too close to rank with confidence.", "Occupations of the d shells' natural orbitals, out of 1 for each spin, with U = 2.3 eV on Co: Co, majority 1.00 × 5 and minority 1.00 × 2, 0.09, 0.08, 0.03.", "The electrons with a U may settle in several states, and this is the lowest that a search found in this cell.", "It has no gap, as the valence and conduction bands overlap, by at least 0.04 eV.", "The crystal comes out as a metal with its U, which suits insulators: a U favours moments, and an order of charges or orbitals that would open a gap can be missed."]}, "run_times": {"relaxation_and_ground_state": ["The learned potential PET-OMat, first guess at the structure, which DFT may not use (10 atoms): 12 s on 4 vCPUs (AMD EPYC).", "r²SCAN+U single point, 6 runs (10 atoms): from 11 s (48 k-points, spin-polarised, light settings) to 62 s (100 k-points, spin-polarised) on 4 vCPUs (Intel Xeon), summing to 3.8 min.", "r²SCAN+U single point, 39 runs (spin-polarised): from 12 s (20 atoms, 72 k-points, light settings) to 2.7 min (10 atoms, 900 k-points) on 16 vCPUs, summing to 22 min.", "r²SCAN+U search for the lowest filling of the orbitals, 2 runs (10 atoms, 3×3×3 k-mesh, spin-polarised, light settings): 35 s to 3.4 min each on 4 vCPUs (Intel Xeon).", "r²SCAN+U relaxation, 2 runs (spin-polarised): 2.0 min (10 atoms, 7×7×7 k-mesh, 6 steps) and 3.1 min (20 atoms, 450 k-points, 5 steps) on 16 vCPUs (Intel Xeon).", "r²SCAN+U single point with band energies, 3 runs (10 atoms, 900 k-points, spin-polarised): from 79 s (bands at 29 k-points) to 2.8 min (bands at 907 k-points) on 16 vCPUs (Intel Xeon), summing to 6.0 min.", "Together these used 9.5 vCPU-hours."]}}